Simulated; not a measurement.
{"title": "First ligand exchange, on amorphous HfO₂ with 6.7 OH per nm²: Ta(NtBu)(NEt₂)₃ binds at O–H and loses NEt₂ as HNEt₂", "sort": "first ligand exchange", "process": "Steps of this sort occur in a precursor's half-cycle of atomic layer deposition. These molecules and this surface are one of many combinations that were calculated for comparison, and need not be a working process.", "equation": "O–H* + Ta(NtBu)(NEt₂)₃ → O–Ta(NtBu)(NEt₂)₂* + HNEt₂", "notation": "A star marks what is bound to the surface. NtBu is tert-butylimido and NEt₂ is diethylamido.", "surface": "amorphous HfO₂ with 6.7 OH per nm²", "molecules": ["Ta(NtBu)(NEt₂)₃, (tert-butylimido)tris(diethylamido)tantalum (TBTDET)", "HNEt₂, diethylamine"], "series": [{"series": "on several surfaces: Ta(NtBu)(NEt₂)₃ binds at X–H and loses NEt₂ as HNEt₂", "what_changes": "the surface", "here": "amorphous HfO₂ with 6.7 OH per nm²"}, {"series": "on amorphous HfO₂ with 6.7 OH per nm²: Ta(NtBu)(NEt₂)₃ loses one NEt₂ after another, the first as it arrives from the gas", "what_changes": "the number of ligands already lost", "here": 0}], "method": {"slab": "The slab was cut from a glass that the learned potential PET-MAD-S 1.6 quenched from the melt, and that r²SCAN+rVV10 relaxed to zero stress. Its lower part is held, and carries three split water molecules. That potential placed the water, and annealed the slab, and r²SCAN+rVV10 then chose among several forms. This is one patch of 1.2 nm² of one glass, whose sites differ from each other and from other patches'. For this record DFT relaxed all but the 49 held atoms of the slab's 105 (Hf₂₈H₁₄O₆₃), in a periodic cell of 11.05 by 10.82 Å at 92° (1.19 nm²) that is 32.5 Å high.", "dft": "Plane-wave PAW DFT in our DFT code, with a cutoff of 540 eV (around which the plane waves fade out), the Γ point alone, Gaussian smearing of 0.01 eV and a dipole correction. Each gas is one molecule in a box, at the same cutoff. Structures were converged on r²SCAN+rVV10's own forces, to 0.03 eV/Å unless a doubt says otherwise, by our optimiser, in which a learned potential only chooses the next point. Each energy is then a single point with a search for lower electronic states, magnetic ones included. The values in HSE06-D3(BJ), rev-vdW-DF2, RPBE and ωB97M-V are such single points on r²SCAN+rVV10's structures, and not those methods' own minima or saddles. RPBE has no dispersion term, so can put a state that dispersion binds, as it does a large adsorbed molecule, far too high.", "search": "Paths were searched with the potential PET-MAD (PET-MAD-S 1.6, learned from r²SCAN without spin), with D3(BJ) added. From 32 choices of reacting atoms it relaxed 224 poses with the bonds half made, tried to climb from 33 of them to saddles, and drove the bonds from 20 other starts, and found 21 paths, repeats included. The choices were of these sorts: at an OH bonded to one Hf, with that group's own hydrogen; at an OH bonded to two Hf, with that group's own hydrogen; at an OH bonded to one Hf, with the proton of a neighbour, an OH bonded to one Hf; at an OH bonded to one Hf, with the proton of a neighbour, an OH bonded to two Hf; at an OH bonded to two Hf, with the proton of a neighbour, an OH bonded to two Hf; at an OH bonded to two Hf, with that group's own hydrogen, from a start that also touches an OH bonded to one Hf; at an OH bonded to one Hf, with that group's own hydrogen, from a start that also touches an OH bonded to two Hf; at an OH bonded to two Hf, with that group's own hydrogen, from a start that also touches an O atom bonded to three Hf. A second learned potential made 192 further searches for saddles and relaxed 200 poses of the adsorbed gas. 2 of the lowest paths were then tried in DFT. Each saddle has a negative curvature in DFT, and was followed down on both sides. A lower path, or another reaction altogether, may exist. Any barrier between the gas and the path's start wasn't searched for in DFT.", "zero_point_terms": "They are harmonic, from the vibrations of 17 atoms at and around the reacting bonds, with all the others held. Each is for r²SCAN+rVV10's own states, and needn't suit a method whose value is between others. None is given for a value whose free molecule isn't wholly among those atoms.", "warnings": "The optimiser's points go through the program's interface for dynamics, which can warn of a trajectory's energy whenever the search jumps to an unrelated structure. A real change of electronic state at a given structure shows against its single point, and is then listed as a doubt."}, "known_errors": ["This sort of step missed our check against measurements. Against 4 measured apparent activation energies, of silanes with silica's OH and of water with Al–CH₃, with zero-point terms added, r²SCAN+rVV10 was off by 0.27 eV on average (31% of their mean size), and too low in 2. On the same structures the error was 0.26 eV (30%) in HSE06-D3(BJ), 0.28 eV (33%) in rev-vdW-DF2, 0.48 eV (56%) in RPBE. Of 5 differences over 0.3 eV between those cases, r²SCAN+rVV10 had the right sign in 3, and was off by 0.45 eV (55%) on average. One reference was measured in supercritical CO₂, and one is our slope through two measured rates. No barrier of a metal precursor, or on a nitride, was checked. As a rough test of energies, one molecule's ligand exchanges in r²SCAN+rVV10 released this share of a whole cycle's measured heat, which includes the film's condensation: 72% for Al₂O₃.", "In 97 random steps of this kind, searched with one potential, a second search with twice the tries found a path more than 0.1 eV lower, or one with no barrier, in 16, where barriers averaged 0.9 eV. Three slower ones hadn't ended, and neither search can find a mechanism that wasn't among its routes.", "On our structures, mostly of non-metals, VASP's single points repeated 133 of r²SCAN+rVV10's barriers to 0.008 eV on average (1% of their mean size), and 159 reaction energies to 0.012 eV (1%). A finer k-mesh moved such values by under 0.01 eV on average (under 1%), and by 0.17 eV at most.", "Energies are electronic ones, extrapolated to no smearing, with no zero-point, thermal or entropy terms and no spin–orbit coupling. They hold for this slab and coverage, and the slab's size wasn't varied for this case."], "doubts": ["Some of these results are doubtful; see the notes after them."], "reacting_bonds": {"site_and_mechanism": "at an OH bonded to one Hf, with the proton of a neighbour, an OH bonded to one Hf", "bonds_to_form": ["H101–N138", "Ta106–O103"], "bonds_to_break": ["O100–H101"], "bonds_free_to_break_or_stay": ["Ta106–N138"]}, "outcome": "One saddle was found on the path. The path's largest rise is from the path's end to the products apart.", "values": [{"quantity": "barrier", "definition": "The energy of the saddle less that of the path's start.", "eV": {"r²SCAN+rVV10": 0.03, "HSE06-D3(BJ)": 0.06, "rev-vdW-DF2": 0.02, "RPBE": 0.08, "ωB97M-V": 0.12}, "agreement": "The slab's 4 methods with dispersion span 0.10 eV.", "zero_point_term_to_add_eV": {"r²SCAN+rVV10": -0.08}}, {"quantity": "saddle's energy from the gas", "definition": "The energy of the saddle less that of the reactants apart. It's negative where the saddle lies below the gas's level.", "eV": {"r²SCAN+rVV10": -1.7, "HSE06-D3(BJ)": -1.83, "rev-vdW-DF2": -1.31, "RPBE": 1.34, "ωB97M-V": -1.67}, "agreement": "The slab's 4 methods with dispersion agree on the sign, and span 0.52 eV, or 31% of r²SCAN+rVV10's value. RPBE, without dispersion, has the opposite sign to r²SCAN+rVV10."}, {"quantity": "reverse barrier", "definition": "The energy of the saddle less that of the path's end.", "eV": {"r²SCAN+rVV10": 0.81, "HSE06-D3(BJ)": 0.84, "rev-vdW-DF2": 0.81, "RPBE": 0.89, "ωB97M-V": 0.96}, "agreement": "The slab's 4 methods with dispersion span 0.15 eV, or 19% of r²SCAN+rVV10's value.", "zero_point_term_to_add_eV": {"r²SCAN+rVV10": -0.17}}, {"quantity": "largest rise", "definition": "Each method's own largest rise from one state to a later one, between the reactants and the products, among the states that it calculated. In r²SCAN+rVV10 it's from the path's end to the products apart.", "eV": {"r²SCAN+rVV10": 0.73, "HSE06-D3(BJ)": 0.64, "rev-vdW-DF2": 0.53, "RPBE": 1.34, "ωB97M-V": 0.82}, "agreement": "The slab's 4 methods with dispersion span 0.29 eV, or 40% of r²SCAN+rVV10's value."}, {"quantity": "adsorption energy", "definition": "The energy of the path's start less that of the reactants apart. It's negative where the gas binds, before it reacts. Only places near the reacting sites were searched.", "eV": {"r²SCAN+rVV10": -1.73, "HSE06-D3(BJ)": -1.89, "rev-vdW-DF2": -1.33, "RPBE": 1.27, "ωB97M-V": -1.79}, "agreement": "The slab's 4 methods with dispersion agree on the sign, and span 0.56 eV, or 32% of r²SCAN+rVV10's value. RPBE, without dispersion, has the opposite sign to r²SCAN+rVV10."}, {"quantity": "reaction energy", "definition": "The energy of the products apart less that of the reactants apart. It's negative where the step releases energy. The surface after was relaxed from this path's end, and may not be in its lowest form.", "eV": {"r²SCAN+rVV10": -1.77, "HSE06-D3(BJ)": -2.03, "rev-vdW-DF2": -1.6, "RPBE": -0.82, "ωB97M-V": -1.81}, "agreement": "The slab's 4 methods with dispersion agree on the sign, and span 0.43 eV, or 24% of r²SCAN+rVV10's value. RPBE, without dispersion, has the same sign as r²SCAN+rVV10."}, {"quantity": "reaction energy to the lowest product found", "definition": "The same equation's energy, to the lowest product of a separate search over sites and conformers, which a learned potential proposed and DFT relaxed. No path to that product was calculated. This case's series take this value. Its route or site, before it relaxed: at an OH bonded to one Hf, with the proton of a neighbour, an OH bonded to two Hf. In it O72 is bonded to Hf74, Ta106 and Hf55; O103 is bonded to H104, Hf55 and Ta106; Ta106 is bonded to N111, N153, N123, O72 and O103. It's the lower of the two in r²SCAN+rVV10, but in RPBE the product of the plain reaction energy lies lower.", "eV": {"r²SCAN+rVV10": -2.03, "HSE06-D3(BJ)": -2.27, "rev-vdW-DF2": -1.72, "RPBE": -0.47, "ωB97M-V": -2.13}, "agreement": "The slab's 4 methods with dispersion agree on the sign, and span 0.55 eV, or 27% of r²SCAN+rVV10's value. RPBE, without dispersion, has the same sign as r²SCAN+rVV10."}, {"quantity": "reaction energy before anything leaves", "definition": "The energy of the path's end less that of the reactants apart.", "eV": {"r²SCAN+rVV10": -2.5, "HSE06-D3(BJ)": -2.67, "rev-vdW-DF2": -2.12, "RPBE": 0.45, "ωB97M-V": -2.63}, "agreement": "The slab's 4 methods with dispersion agree on the sign, and span 0.55 eV, or 22% of r²SCAN+rVV10's value. RPBE, without dispersion, has the opposite sign to r²SCAN+rVV10."}, {"quantity": "desorption energy of what leaves", "definition": "The energy of the products apart less that of the path's end. It includes the surface's relaxation afterwards, and no barrier to it was searched for.", "eV": {"r²SCAN+rVV10": 0.73, "HSE06-D3(BJ)": 0.64, "rev-vdW-DF2": 0.53, "RPBE": -1.27, "ωB97M-V": 0.82}, "agreement": "The slab's 4 methods with dispersion agree on the sign, and span 0.29 eV, or 40% of r²SCAN+rVV10's value. RPBE, without dispersion, has the opposite sign to r²SCAN+rVV10."}], "rate_constants": {"about": "log₁₀ of rates in s⁻¹ over one saddle at one site, by harmonic transition-state theory. Each takes its method's energies, and r²SCAN+rVV10's quantum vibrations of the atoms that the zero-point terms cover, with those under 50 cm⁻¹ raised to that. The spread is that of the methods with dispersion. It isn't the whole error, since tunnelling, other paths, anharmonic motion and the other atoms' entropy are left out. None is given where a barrier is too low for the theory, or from a molecule that the method binds by under 3kT. They haven't been checked against measurements, and aren't rates of growth or etching.", "tables": [{"of": "Backwards from the path's end over the saddle. The molecule can desorb instead, so this doesn't rank gases by how readily they react.", "rates": [{"celsius": 100, "log10_per_second": {"r²SCAN+rVV10": 4.0, "HSE06-D3(BJ)": 3.6, "rev-vdW-DF2": 4.0, "RPBE": null, "ωB97M-V": 2.0}, "spread_in_decades": 2.0}, {"celsius": 200, "log10_per_second": {"r²SCAN+rVV10": 5.9, "HSE06-D3(BJ)": 5.5, "rev-vdW-DF2": 5.8, "RPBE": null, "ωB97M-V": 4.3}, "spread_in_decades": 1.6}, {"celsius": 300, "log10_per_second": {"r²SCAN+rVV10": 7.1, "HSE06-D3(BJ)": 6.8, "rev-vdW-DF2": 7.0, "RPBE": null, "ωB97M-V": 5.7}, "spread_in_decades": 1.4}, {"celsius": 400, "log10_per_second": {"r²SCAN+rVV10": 7.9, "HSE06-D3(BJ)": 7.7, "rev-vdW-DF2": 7.9, "RPBE": null, "ωB97M-V": 6.8}, "spread_in_decades": 1.1}]}]}, "notes": ["DFT's first path had no barrier, and ended on the surface, before anything left, at -1.79 eV from the reactants apart in r²SCAN+rVV10. It then tried the proposed paths whose products the potential put lower. This record gives the second path. The first's last energy is -0.95 eV."], "states": {"about": "All of these are r²SCAN+rVV10's, unless a key names another method. An atom's number is its place in the cell, and a bonded neighbour is any atom within about 1.3 times the sum of the covalent radii, which at a saddle can be a mere contact. Energies count from the surface before the step, with any arriving gas far away. An imaginary wavenumber is from DFT's curvature along a direction that the optimiser's model gave, so its size is a lower limit. Stiff vibrations are the harmonic ones above 1300 cm⁻¹, of the atoms around the reacting bonds alone. A slab's gap and edges are those of the whole thin slab at its k-points, surface states and underside included, so they aren't the material's own. Where a molecule has no bound empty level, its LUMO is a state of its box. The dipole is the whole cell's, and is positive where its positive end is on top.", "in_order": [{"state": "the surface before the step", "is": "a minimum", "lengths_Å": {"O100–H101": 0.97}, "stiff_vibrations_per_cm": [3672, 3869], "bonded_neighbours_Å": {"O100": "H101 0.97, Hf71 2.00", "H101": "O100 0.97", "O103": "H104 0.96, Hf55 2.03"}, "bader_charges_e": {"O100": -1.28, "H101": 0.59, "O103": -1.26}, "gap_eV": {"r²SCAN+rVV10": 4.29, "HSE06-D3(BJ)": 5.31}, "band_edges_from_the_vacuum_eV": {"r²SCAN+rVV10": {"highest_filled": -5.69, "lowest_empty": -1.4}, "HSE06-D3(BJ)": {"highest_filled": -6.39, "lowest_empty": -1.07}}, "dipole_e_Å": 0.45}, {"state": "the arriving gas", "is": "a molecule of TaC₁₆H₃₉N₄", "lengths_Å": {"Ta106–N138": 2.0}, "bonded_neighbours_Å": {"Ta106": "N111 1.78, N123 1.98, N138 2.00, N153 2.02", "N138": "C139 1.46, C137 1.46, Ta106 2.00"}, "bader_charges_e": {"Ta106": 2.5, "N138": -1.25}, "homo_lumo_gap_eV": {"r²SCAN+rVV10": 4.31, "HSE06-D3(BJ)": 4.84}}, {"state": "the path's start", "is": "a minimum", "energy_eV": -1.73, "lengths_Å": {"H101–N138": 1.68, "Ta106–O103": 2.2, "O100–H101": 1.01, "Ta106–N138": 2.13}, "bonded_neighbours_Å": {"O100": "H101 1.01, Hf71 1.97", "H101": "O100 1.01", "O103": "H104 0.98, Hf55 2.11, Ta106 2.20", "Ta106": "N111 1.78, N123 2.01, N153 2.09, N138 2.13, O103 2.20", "N138": "C139 1.46, C137 1.47, Ta106 2.13"}, "bader_charges_e": {"O100": -1.32, "H101": 0.61, "O103": -1.3, "Ta106": 2.59, "N138": -1.21, "sum over the atoms from the gas": 0.03}, "gap_eV": {"r²SCAN+rVV10": 3.09, "HSE06-D3(BJ)": 4.03}, "dipole_e_Å": 0.48}, {"state": "the saddle", "is": "a saddle", "energy_eV": -1.7, "lengths_Å": {"H101–N138": 1.35, "Ta106–O103": 2.17, "O100–H101": 1.15, "Ta106–N138": 2.18}, "angles_deg": {"O100–H101–N138": 173, "Ta106–N138–H101": 107, "N138–Ta106–O103": 76}, "imaginary_wavenumber_per_cm": 485, "bonded_neighbours_Å": {"O100": "H101 1.15, Hf71 1.94", "H101": "O100 1.15, N138 1.35", "O103": "H104 1.00, Hf55 2.13, Ta106 2.17", "Ta106": "N111 1.78, N123 2.01, N153 2.07, N138 2.18, O103 2.17", "N138": "H101 1.35, C139 1.47, C137 1.47, Ta106 2.18"}, "bader_charges_e": {"O100": -1.3, "H101": 0.57, "O103": -1.32, "Ta106": 2.59, "N138": -1.19}, "gap_eV": {"r²SCAN+rVV10": 3.36, "HSE06-D3(BJ)": 4.25}, "dipole_e_Å": 0.63}, {"state": "the path's end", "is": "a minimum", "energy_eV": -2.5, "lengths_Å": {"H101–N138": 1.03, "Ta106–O103": 1.97, "O100–H101": 1.92, "Ta106–N138": 2.33}, "bonded_neighbours_Å": {"O100": "H104 0.97, Hf71 2.06", "H101": "N138 1.03", "O103": "Ta106 1.97, Hf55 1.97", "Ta106": "N111 1.79, N123 2.03, N153 2.07, N138 2.33, O103 1.97", "N138": "H101 1.03, C139 1.48, C137 1.49, Ta106 2.33"}, "bader_charges_e": {"O100": -1.26, "H101": 0.43, "O103": -1.29, "Ta106": 2.62, "N138": -1.11}, "gap_eV": {"r²SCAN+rVV10": 3.13, "HSE06-D3(BJ)": 4.07}, "dipole_e_Å": 0.55, "other_bonds_since_the_reactants": "O100–H104 formed, and O103–H104 parted"}, {"state": "the surface after the step", "is": "a minimum", "lengths_Å": {"Ta106–O103": 1.89}, "stiff_vibrations_per_cm": [3722], "bonded_neighbours_Å": {"O100": "H104 0.97, Hf71 2.01", "O103": "Ta106 1.89, Hf55 2.03", "Ta106": "N111 1.79, N123 1.98, N153 2.02, O103 1.89"}, "bader_charges_e": {"O100": -1.27, "O103": -1.28, "Ta106": 2.56}, "gap_eV": {"r²SCAN+rVV10": 3.86, "HSE06-D3(BJ)": 4.78}, "band_edges_from_the_vacuum_eV": {"r²SCAN+rVV10": {"highest_filled": -5.06, "lowest_empty": -1.2}, "HSE06-D3(BJ)": {"highest_filled": -5.66, "lowest_empty": -0.88}}, "dipole_e_Å": 0.58, "other_bonds_since_the_reactants": "O100–H104 formed, and O103–H104 parted"}, {"state": "the leaving gas", "is": "a molecule of C₄H₁₁N", "lengths_Å": {"H101–N138": 1.02}, "bonded_neighbours_Å": {"H101": "N138 1.02", "N138": "H101 1.02, C139 1.46, C137 1.46"}, "bader_charges_e": {"H101": 0.33, "N138": -1.04}, "homo_lumo_gap_eV": {"r²SCAN+rVV10": 5.15, "HSE06-D3(BJ)": 5.58}}]}, "structures": {"about": "Positions in Å of the reacting groups and the atoms that hold them, with the vacuum along +z. The slab is periodic in its plane, so two bonded atoms may be printed a cell apart. The minima and saddles are r²SCAN+rVV10's.", "the path's start": "Hf55 4.20 4.62 16.72; Hf71 7.44 6.69 15.41; O100 6.79 7.57 17.05; H101 6.87 7.46 18.06; O103 5.22 5.47 18.37; H104 5.61 6.27 17.95; Ta106 6.58 5.08 20.05; C107 9.21 2.23 20.05; C108 9.01 3.31 18.98; C109 10.34 4.04 18.76; C110 8.59 2.63 17.67; N111 8.00 4.24 19.39; H112 9.54 2.68 20.99; H113 9.97 1.51 19.74; H114 8.28 1.70 20.23; H115 11.11 3.32 18.45; H116 10.67 4.52 19.68; H117 10.24 4.81 17.99; H118 8.38 3.37 16.90; H119 7.68 2.05 17.83; H120 9.38 1.96 17.31; C121 8.59 3.89 23.53; C122 8.50 5.02 22.51; N123 7.16 5.23 21.96; C124 6.16 5.57 22.97; C125 6.51 6.76 23.87; H126 8.24 2.95 23.10; H127 8.00 4.10 24.43; H128 9.63 3.76 23.84; H129 9.16 4.81 21.67; H130 8.87 5.95 22.97; H131 5.94 4.70 23.61; H132 5.22 5.79 22.46; H133 7.35 6.54 24.52; H134 5.66 7.01 24.50; H135 6.77 7.64 23.27; C136 4.85 8.77 19.33; C137 5.51 7.73 20.24; N138 6.76 7.17 19.71; C139 7.90 7.98 20.15; C140 9.21 7.54 19.52; H141 3.93 9.14 19.78; H142 4.63 8.35 18.35; H143 5.52 9.62 19.18; H144 4.78 6.92 20.40; H145 5.68 8.17 21.23; H146 7.72 9.03 19.88; H147 7.99 7.94 21.25; H148 9.16 7.59 18.43; H149 10.03 8.18 19.85; H150 9.44 6.51 19.79; C151 5.41 1.18 20.48; C152 5.48 2.51 21.22; N153 5.08 3.67 20.40; C154 3.63 3.80 20.30; C155 2.94 4.34 21.55; H156 5.67 0.36 21.15; H157 6.11 1.17 19.64; H158 4.41 0.98 20.09; H159 6.50 2.67 21.57; H160 4.85 2.46 22.12; H161 3.40 4.47 19.47; H162 3.18 2.83 20.04; H163 3.19 3.77 22.44; H164 3.20 5.39 21.72; H165 1.85 4.29 21.42", "the saddle": "Hf55 4.21 4.64 16.72; Hf71 7.44 6.70 15.43; O100 6.78 7.46 17.09; H101 6.88 7.43 18.24; O103 5.29 5.54 18.31; H104 5.74 6.27 17.81; Ta106 6.61 5.14 19.99; C107 9.20 2.24 20.08; C108 9.00 3.28 18.97; C109 10.34 3.99 18.71; C110 8.55 2.57 17.68; N111 8.01 4.24 19.36; H112 9.54 2.72 21.00; H113 9.94 1.49 19.78; H114 8.26 1.73 20.29; H115 11.09 3.25 18.40; H116 10.70 4.48 19.62; H117 10.24 4.75 17.93; H118 8.35 3.30 16.89; H119 7.64 2.01 17.87; H120 9.33 1.88 17.34; C121 8.68 4.09 23.46; C122 8.56 5.19 22.41; N123 7.21 5.38 21.89; C124 6.23 5.73 22.92; C125 6.60 6.93 23.80; H126 8.30 3.14 23.07; H127 8.12 4.32 24.37; H128 9.73 3.95 23.74; H129 9.20 4.95 21.56; H130 8.94 6.13 22.84; H131 6.04 4.87 23.57; H132 5.28 5.94 22.43; H133 7.47 6.72 24.43; H134 5.77 7.18 24.45; H135 6.84 7.80 23.19; C136 4.96 8.88 19.30; C137 5.65 7.83 20.17; N138 6.88 7.27 19.59; C139 8.05 8.03 20.04; C140 9.33 7.56 19.36; H141 4.05 9.25 19.77; H142 4.71 8.47 18.32; H143 5.62 9.74 19.14; H144 4.91 7.03 20.35; H145 5.87 8.25 21.16; H146 7.89 9.09 19.82; H147 8.15 7.94 21.13; H148 9.25 7.64 18.28; H149 10.17 8.16 19.70; H150 9.53 6.51 19.60; C151 5.38 1.31 20.54; C152 5.45 2.65 21.26; N153 5.10 3.80 20.42; C154 3.65 3.95 20.28; C155 2.95 4.55 21.50; H156 5.62 0.49 21.23; H157 6.09 1.27 19.72; H158 4.38 1.12 20.13; H159 6.47 2.80 21.64; H160 4.80 2.62 22.15; H161 3.45 4.60 19.43; H162 3.19 2.98 20.04; H163 3.17 4.01 22.42; H164 3.24 5.59 21.65; H165 1.86 4.53 21.35", "the path's end": "Hf55 4.21 4.60 16.86; Hf71 7.40 6.70 15.34; O100 6.32 7.79 16.71; H101 6.30 7.38 18.59; O103 4.85 5.28 18.59; H104 5.45 7.38 16.82; Ta106 6.20 5.02 20.01; C107 9.34 2.64 20.08; C108 8.85 3.56 18.95; C109 10.02 4.46 18.52; C110 8.42 2.71 17.75; N111 7.76 4.37 19.42; H112 9.63 3.24 20.95; H113 10.20 2.06 19.76; H114 8.55 1.96 20.38; H115 10.82 3.84 18.12; H116 10.41 5.03 19.37; H117 9.71 5.17 17.75; H118 8.03 3.34 16.95; H119 7.62 2.02 18.06; H120 9.26 2.12 17.37; C121 8.26 4.51 23.57; C122 8.00 5.56 22.50; N123 6.66 5.52 21.92; C124 5.60 5.78 22.89; C125 5.77 7.02 23.75; H126 8.13 3.50 23.18; H127 7.59 4.63 24.43; H128 9.29 4.60 23.94; H129 8.71 5.42 21.68; H130 8.21 6.56 22.92; H131 5.45 4.91 23.55; H132 4.65 5.87 22.34; H133 6.60 6.92 24.45; H134 4.87 7.20 24.34; H135 5.97 7.91 23.15; C136 4.43 8.94 19.20; C137 5.00 7.86 20.10; N138 6.30 7.31 19.61; C139 7.42 8.15 20.09; C140 8.70 7.83 19.35; H141 3.53 9.37 19.65; H142 4.17 8.56 18.21; H143 5.14 9.76 19.06; H144 4.28 7.04 20.18; H145 5.17 8.24 21.11; H146 7.16 9.20 19.96; H147 7.53 7.96 21.16; H148 8.60 8.06 18.28; H149 9.53 8.43 19.74; H150 8.95 6.77 19.45; C151 5.88 0.97 20.86; C152 5.76 2.38 21.42; N153 5.12 3.32 20.50; C154 3.67 3.14 20.44; C155 2.88 3.82 21.55; H156 6.39 0.31 21.56; H157 6.44 0.98 19.92; H158 4.90 0.53 20.66; H159 6.75 2.75 21.65; H160 5.21 2.35 22.37; H161 3.30 3.50 19.48; H162 3.43 2.06 20.46; H163 3.26 3.57 22.54; H164 2.92 4.91 21.44; H165 1.82 3.53 21.51"}, "notes_on_the_results": {"doubts": ["By the path's end, O103–H104 parted too. The equation doesn't show that, and the energies include it.", "One of the potential's lowest adsorbed complexes reacted as DFT relaxed it, by this step or another, so there may be a way with no barrier, or a deeper well before the saddle.", "In the saddle the molecule comes within 2.4 Å of its periodic image, so the values are those of a crowded layer."]}, "run_times": ["search for the step's paths with the learned potential PET-MAD and D3(BJ) (165 atoms): 13,318 s on 16 vCPUs (AMD EPYC).", "first guesses at the step's saddles with the learned potential PET-MAD and D3(BJ) (165 atoms): 1,146 s on 16 vCPUs (AMD EPYC).", "searches for saddles and their ends with a learned potential, and not DFT, 3 runs (165 atoms): 48 to 400 s each on one shared H100.", "turning groups about their bonds, with no energies: 3 s on 4 vCPUs (Intel Xeon).", "relaxations with a learned potential, and not DFT, 2 runs (149 to 165 atoms): 47 to 79 s each on one shared H100.", "checks of the proposed structures with the learned potential PET-MAD and D3(BJ), 2 runs (165 atoms): 140 to 1,049 s each on 8 vCPUs (AMD EPYC).", "r²SCAN+rVV10 relaxation in our DFT code, with the learned potential PET-MAD choosing the steps, 11 runs (105 to 165 atoms): 90 to 1,062 s each on 16 vCPUs (AMD EPYC, Intel Xeon).", "r²SCAN+rVV10 single point in our DFT code, with a search for lower electronic states, 16 runs (105 to 165 atoms): 125 to 707 s each on 16 vCPUs (AMD EPYC, Intel Xeon, Intel Xeon 6975P-C).", "r²SCAN+rVV10 relaxation of a molecule in our DFT code, with the learned potential PET-MAD choosing the steps (60 atoms): 102 s on 16 vCPUs (AMD EPYC).", "r²SCAN+rVV10 single point of a molecule in our DFT code, with a search for lower electronic states (60 atoms): 69 s on 16 vCPUs (AMD EPYC).", "r²SCAN+rVV10 search for saddles and their ends in our DFT code, with the learned potential PET-MAD choosing the steps, 2 runs (165 atoms): 3,673 to 4,174 s each on 16 vCPUs (AMD EPYC, Intel Xeon).", "search for the lowest product with the learned potential PET-MAD and D3(BJ) (165 atoms): 1,377 s on 16 vCPUs (AMD EPYC).", "r²SCAN+rVV10 relaxation of a molecule in our DFT code, with the learned potential PET-MAD choosing the steps, 4 runs (16 atoms): 21 to 74 s each on 8 vCPUs (AMD EPYC, Intel Xeon).", "r²SCAN+rVV10 single point of a molecule in our DFT code, with a search for lower electronic states, 4 runs (16 atoms): 25 to 98 s each on 8 vCPUs (AMD EPYC, Intel Xeon).", "rev-vdW-DF2 single point in our DFT code, with a search for lower electronic states, 2 runs (105 to 149 atoms): 115 to 122 s each on 16 vCPUs (AMD EPYC 9755, Intel Xeon).", "RPBE single point in our DFT code, with a search for lower electronic states, 2 runs (105 to 149 atoms): 73 to 77 s each on 16 vCPUs (AMD EPYC).", "HSE06-D3(BJ) single point in our DFT code, with a search for lower electronic states (149 atoms): 31 s on one H100.", "ωB97M-V single point in our DFT code, with a search for lower electronic states, 2 runs (105 to 149 atoms): 46 to 67 s each on one H100.", "rev-vdW-DF2 single point of a molecule in our DFT code, with a search for lower electronic states (60 atoms): 58 s on 16 vCPUs (AMD EPYC).", "RPBE single point of a molecule in our DFT code, with a search for lower electronic states (60 atoms): 29 s on 16 vCPUs (AMD EPYC).", "HSE06-D3(BJ) single point of a molecule in our DFT code, with a search for lower electronic states (60 atoms): 14 s on one H200.", "ωB97M-V single point of a molecule in our DFT code, with a search for lower electronic states (60 atoms): 56 s on one H200.", "rev-vdW-DF2 single point of a molecule in our DFT code, with a search for lower electronic states, 2 runs (16 atoms): 18 to 22 s each on 8 vCPUs (AMD EPYC).", "RPBE single point of a molecule in our DFT code, with a search for lower electronic states, 2 runs (16 atoms): 10 to 11 s each on 8 vCPUs (AMD EPYC).", "HSE06-D3(BJ) single point of a molecule in our DFT code, with a search for lower electronic states, 2 runs (16 atoms): 27 to 38 s each on 8 vCPUs (AMD EPYC).", "ωB97M-V single point of a molecule in our DFT code, with a search for lower electronic states, 2 runs (16 atoms): 68 to 138 s each on 8 vCPUs (AMD EPYC, Intel Xeon).", "HSE06-D3(BJ) single point in our DFT code, with a search for lower electronic states (105 atoms): 605 s on 16 vCPUs (AMD EPYC).", "rev-vdW-DF2 single points on 3 structures in our DFT code, with a search for lower electronic states (165 atoms): 348 s on 16 vCPUs (Intel Xeon 6975P-C).", "RPBE single points on 3 structures in our DFT code, with a search for lower electronic states (165 atoms): 171 s on 16 vCPUs (AMD EPYC).", "HSE06-D3(BJ) single points on 3 structures in our DFT code, with a search for lower electronic states (165 atoms): 86 s on one H100.", "ωB97M-V single points on 3 structures in our DFT code, with a search for lower electronic states (165 atoms): 166 s on one H100.", "r²SCAN+rVV10 force constants by finite differences in our DFT code, 11 runs (60 to 165 atoms): 335 to 1,855 s each on 16 vCPUs (AMD EPYC, Intel Xeon).", "r²SCAN+rVV10 force constants by finite differences in our DFT code, 2 runs (16 atoms): 175 to 178 s each on 8 vCPUs (AMD EPYC).", "rev-vdW-DF2 single points on 4 structures in our DFT code, with a search for lower electronic states (165 atoms): 467 s on 16 vCPUs (AMD EPYC).", "RPBE single points on 4 structures in our DFT code, with a search for lower electronic states (165 atoms): 263 s on 16 vCPUs (AMD EPYC).", "HSE06-D3(BJ) single points on 4 structures in our DFT code, with a search for lower electronic states (165 atoms): 2,579 s on 16 vCPUs (AMD EPYC).", "ωB97M-V single points on 4 structures in our DFT code, with a search for lower electronic states (165 atoms): 15,435 s on 16 vCPUs (Intel Xeon)."]}